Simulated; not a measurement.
{"series": "recombinative desorption, as the cover of the other sites changes (reaction: CH₃* + H* → CH₄(g); crystal: Si; face: (001)-2×1; at the two atoms of one dimer (Ge–CH₃ and Ge–H))", "what_changes": "the cover of the other sites", "about": "These values are gathered from the members' own records, and the series may have further members that aren't given here. A pair of members is compared in the methods that have both. The methods disagree on it if two put it in opposite orders, each by more than any stated margin, and it's otherwise too close to tell if one is within that margin. Signs are counted likewise. A percentage is null where the mean size is within the margin. Agreement between methods doesn't show that they're right.", "quantities": [{"quantity": "the barrier from the lowest earlier minimum on the surface to the saddle, in eV", "methods_and_checks": [{"for": ["H"], "about": "Plane-wave PAW DFT on slabs in the DFT code, with no zero-point terms. A learned potential proposed the structures, r²SCAN+rVV10 converged them, and any other method is a single point on those. This sort of step missed our check against measurements. Against 6 measured barriers to the desorption of H₂ from Si, Ge and diamond, and of HCl and HBr from Ge, with zero-point terms added and the lowest of our mechanisms for each, r²SCAN+rVV10 was off by 0.33 eV on average (15% of their mean size), and too high in 4. On the same structures the error was 0.34 eV (15%) in HSE06-D3(BJ), 0.43 eV (19%) in rev-vdW-DF2, 0.49 eV (21%) in RPBE. Of 8 differences over 0.3 eV between those cases, r²SCAN+rVV10 had the right sign in 8, and was off by 0.63 eV (39%) on average. Most of the references rest on desorption peaks with an assumed prefactor, and are uncertain by about 15%. The largest misses, on diamond, are each for one mechanism. RPBE has no dispersion term, so can put a state that dispersion binds, as it does a large adsorbed molecule, far too high. The methods' agreement is therefore also counted without it. A value “on a cluster” is a hybrid's on the slab, corrected to the named method on a cluster that is cut from it, and so isn't independent of that hybrid's."}, {"for": ["none"], "about": "Plane-wave PAW DFT on slabs in the DFT code, with no zero-point terms. A learned potential proposed the structures, r²SCAN+rVV10 converged them, and any other method is a single point on those. This sort of step missed our check against measurements. Against 6 measured barriers to the desorption of H₂ from Si, Ge and diamond, and of HCl and HBr from Ge, with zero-point terms added and the lowest of our mechanisms for each, r²SCAN+rVV10 was off by 0.33 eV on average (15% of their mean size), and too high in 4. On the same structures the error was 0.34 eV (15%) in HSE06-D3(BJ), 0.43 eV (19%) in rev-vdW-DF2, 0.49 eV (21%) in RPBE. Of 8 differences over 0.3 eV between those cases, r²SCAN+rVV10 had the right sign in 8, and was off by 0.63 eV (39%) on average. Most of the references rest on desorption peaks with an assumed prefactor, and are uncertain by about 15%. The largest misses, on diamond, are each for one mechanism. RPBE has no dispersion term, so can put a state that dispersion binds, as it does a large adsorbed molecule, far too high. The methods' agreement is therefore also counted without it."}], "members": [{"member": "H", "r²SCAN+rVV10": 2.47, "CCSD(T) on a cluster": 2.74, "HSE06-D3(BJ)": 2.51, "rev-vdW-DF2": 2.26, "RPBE": 2.3, "ωB97M-V": 2.8}, {"member": "none", "note": "Its own record lists a doubt.", "r²SCAN+rVV10": 2.23, "HSE06-D3(BJ)": 2.26, "rev-vdW-DF2": 2.01, "RPBE": 2.03}], "agreement": {"margin": 0.03, "all methods but CCSD(T) on a cluster and RPBE": {"on_each_member's_sign": {"agree": 2, "disagree": 0}, "on_each_pair's_order": {"agree": 1, "disagree": 0}}, "all methods": {"on_each_member's_sign": {"agree": 2, "disagree": 0}, "on_each_pair's_order": {"agree": 1, "disagree": 0}}, "HSE06-D3(BJ) against r²SCAN+rVV10": {"on_each_member's_sign": {"agree": 2, "disagree": 0}, "on_each_pair's_order": {"agree": 1, "disagree": 0}, "mean_difference": 0.035, "mean_absolute_difference_as_percent_of_the_mean_size": 1.5, "mean_absolute_difference_in_changes_between_members_as_percent_of_their_mean_size": 4.2}, "rev-vdW-DF2 against r²SCAN+rVV10": {"on_each_member's_sign": {"agree": 2, "disagree": 0}, "on_each_pair's_order": {"agree": 1, "disagree": 0}, "mean_difference": -0.215, "mean_absolute_difference_as_percent_of_the_mean_size": 9.1, "mean_absolute_difference_in_changes_between_members_as_percent_of_their_mean_size": 4.2}, "RPBE against r²SCAN+rVV10": {"on_each_member's_sign": {"agree": 2, "disagree": 0}, "on_each_pair's_order": {"agree": 1, "disagree": 0}, "mean_difference": -0.185, "mean_absolute_difference_as_percent_of_the_mean_size": 7.9, "mean_absolute_difference_in_changes_between_members_as_percent_of_their_mean_size": 12.5}}}, {"quantity": "the largest rise on the whole way from the reactants to the products, any desorption included, in eV", "methods_and_checks": [{"for": ["H"], "about": "Plane-wave PAW DFT on slabs in the DFT code, with no zero-point terms. A learned potential proposed the structures, r²SCAN+rVV10 converged them, and any other method is a single point on those. This sort of step missed our check against measurements. Against 6 measured barriers to the desorption of H₂ from Si, Ge and diamond, and of HCl and HBr from Ge, with zero-point terms added and the lowest of our mechanisms for each, r²SCAN+rVV10 was off by 0.33 eV on average (15% of their mean size), and too high in 4. On the same structures the error was 0.34 eV (15%) in HSE06-D3(BJ), 0.43 eV (19%) in rev-vdW-DF2, 0.49 eV (21%) in RPBE. Of 8 differences over 0.3 eV between those cases, r²SCAN+rVV10 had the right sign in 8, and was off by 0.63 eV (39%) on average. Most of the references rest on desorption peaks with an assumed prefactor, and are uncertain by about 15%. The largest misses, on diamond, are each for one mechanism. RPBE has no dispersion term, so can put a state that dispersion binds, as it does a large adsorbed molecule, far too high. The methods' agreement is therefore also counted without it. A value “on a cluster” is a hybrid's on the slab, corrected to the named method on a cluster that is cut from it, and so isn't independent of that hybrid's."}, {"for": ["none"], "about": "Plane-wave PAW DFT on slabs in the DFT code, with no zero-point terms. A learned potential proposed the structures, r²SCAN+rVV10 converged them, and any other method is a single point on those. This sort of step missed our check against measurements. Against 6 measured barriers to the desorption of H₂ from Si, Ge and diamond, and of HCl and HBr from Ge, with zero-point terms added and the lowest of our mechanisms for each, r²SCAN+rVV10 was off by 0.33 eV on average (15% of their mean size), and too high in 4. On the same structures the error was 0.34 eV (15%) in HSE06-D3(BJ), 0.43 eV (19%) in rev-vdW-DF2, 0.49 eV (21%) in RPBE. Of 8 differences over 0.3 eV between those cases, r²SCAN+rVV10 had the right sign in 8, and was off by 0.63 eV (39%) on average. Most of the references rest on desorption peaks with an assumed prefactor, and are uncertain by about 15%. The largest misses, on diamond, are each for one mechanism. RPBE has no dispersion term, so can put a state that dispersion binds, as it does a large adsorbed molecule, far too high. The methods' agreement is therefore also counted without it."}], "members": [{"member": "H", "r²SCAN+rVV10": 2.47, "CCSD(T) on a cluster": 2.74, "HSE06-D3(BJ)": 2.51, "rev-vdW-DF2": 2.26, "RPBE": 2.3, "ωB97M-V": 2.8}, {"member": "none", "note": "Its own record lists a doubt.", "r²SCAN+rVV10": 2.23, "HSE06-D3(BJ)": 2.26, "rev-vdW-DF2": 2.01, "RPBE": 2.03}], "agreement": {"margin": 0.03, "all methods but CCSD(T) on a cluster and RPBE": {"on_each_member's_sign": {"agree": 2, "disagree": 0}, "on_each_pair's_order": {"agree": 1, "disagree": 0}}, "all methods": {"on_each_member's_sign": {"agree": 2, "disagree": 0}, "on_each_pair's_order": {"agree": 1, "disagree": 0}}, "HSE06-D3(BJ) against r²SCAN+rVV10": {"on_each_member's_sign": {"agree": 2, "disagree": 0}, "on_each_pair's_order": {"agree": 1, "disagree": 0}, "mean_difference": 0.035, "mean_absolute_difference_as_percent_of_the_mean_size": 1.5, "mean_absolute_difference_in_changes_between_members_as_percent_of_their_mean_size": 4.2}, "rev-vdW-DF2 against r²SCAN+rVV10": {"on_each_member's_sign": {"agree": 2, "disagree": 0}, "on_each_pair's_order": {"agree": 1, "disagree": 0}, "mean_difference": -0.215, "mean_absolute_difference_as_percent_of_the_mean_size": 9.1, "mean_absolute_difference_in_changes_between_members_as_percent_of_their_mean_size": 4.2}, "RPBE against r²SCAN+rVV10": {"on_each_member's_sign": {"agree": 2, "disagree": 0}, "on_each_pair's_order": {"agree": 1, "disagree": 0}, "mean_difference": -0.185, "mean_absolute_difference_as_percent_of_the_mean_size": 7.9, "mean_absolute_difference_in_changes_between_members_as_percent_of_their_mean_size": 12.5}}}, {"quantity": "the reaction energy, in eV", "methods_and_checks": [{"for": ["H"], "about": "Plane-wave PAW DFT on slabs in the DFT code, with no zero-point terms. A learned potential proposed the structures, r²SCAN+rVV10 converged them, and any other method is a single point on those. This sort of step missed our check against measurements. Against 6 measured barriers to the desorption of H₂ from Si, Ge and diamond, and of HCl and HBr from Ge, with zero-point terms added and the lowest of our mechanisms for each, r²SCAN+rVV10 was off by 0.33 eV on average (15% of their mean size), and too high in 4. On the same structures the error was 0.34 eV (15%) in HSE06-D3(BJ), 0.43 eV (19%) in rev-vdW-DF2, 0.49 eV (21%) in RPBE. Of 8 differences over 0.3 eV between those cases, r²SCAN+rVV10 had the right sign in 8, and was off by 0.63 eV (39%) on average. Most of the references rest on desorption peaks with an assumed prefactor, and are uncertain by about 15%. The largest misses, on diamond, are each for one mechanism. RPBE has no dispersion term, so can put a state that dispersion binds, as it does a large adsorbed molecule, far too high. The methods' agreement is therefore also counted without it. A value “on a cluster” is a hybrid's on the slab, corrected to the named method on a cluster that is cut from it, and so isn't independent of that hybrid's."}, {"for": ["none"], "about": "Plane-wave PAW DFT on slabs in the DFT code, with no zero-point terms. A learned potential proposed the structures, r²SCAN+rVV10 converged them, and any other method is a single point on those. This sort of step missed our check against measurements. Against 6 measured barriers to the desorption of H₂ from Si, Ge and diamond, and of HCl and HBr from Ge, with zero-point terms added and the lowest of our mechanisms for each, r²SCAN+rVV10 was off by 0.33 eV on average (15% of their mean size), and too high in 4. On the same structures the error was 0.34 eV (15%) in HSE06-D3(BJ), 0.43 eV (19%) in rev-vdW-DF2, 0.49 eV (21%) in RPBE. Of 8 differences over 0.3 eV between those cases, r²SCAN+rVV10 had the right sign in 8, and was off by 0.63 eV (39%) on average. Most of the references rest on desorption peaks with an assumed prefactor, and are uncertain by about 15%. The largest misses, on diamond, are each for one mechanism. RPBE has no dispersion term, so can put a state that dispersion binds, as it does a large adsorbed molecule, far too high. The methods' agreement is therefore also counted without it."}], "members": [{"member": "H", "r²SCAN+rVV10": 1.18, "CCSD(T) on a cluster": 1.26, "HSE06-D3(BJ)": 1.18, "rev-vdW-DF2": 0.87, "RPBE": 0.54, "ωB97M-V": 1.32}, {"member": "none", "note": "Its own record lists a doubt.", "r²SCAN+rVV10": 0.99, "HSE06-D3(BJ)": 0.98, "rev-vdW-DF2": 0.67, "RPBE": 0.31}], "agreement": {"margin": 0.03, "all methods but CCSD(T) on a cluster and RPBE": {"on_each_member's_sign": {"agree": 2, "disagree": 0}, "on_each_pair's_order": {"agree": 1, "disagree": 0}}, "all methods": {"on_each_member's_sign": {"agree": 2, "disagree": 0}, "on_each_pair's_order": {"agree": 1, "disagree": 0}}, "HSE06-D3(BJ) against r²SCAN+rVV10": {"on_each_member's_sign": {"agree": 2, "disagree": 0}, "on_each_pair's_order": {"agree": 1, "disagree": 0}, "mean_difference": -0.005, "mean_absolute_difference_as_percent_of_the_mean_size": 0.5, "mean_absolute_difference_in_changes_between_members_as_percent_of_their_mean_size": 5.3}, "rev-vdW-DF2 against r²SCAN+rVV10": {"on_each_member's_sign": {"agree": 2, "disagree": 0}, "on_each_pair's_order": {"agree": 1, "disagree": 0}, "mean_difference": -0.315, "mean_absolute_difference_as_percent_of_the_mean_size": 29.0, "mean_absolute_difference_in_changes_between_members_as_percent_of_their_mean_size": 5.3}, "RPBE against r²SCAN+rVV10": {"on_each_member's_sign": {"agree": 2, "disagree": 0}, "on_each_pair's_order": {"agree": 1, "disagree": 0}, "mean_difference": -0.66, "mean_absolute_difference_as_percent_of_the_mean_size": 60.8, "mean_absolute_difference_in_changes_between_members_as_percent_of_their_mean_size": 21.1}}}]}